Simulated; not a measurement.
{"formula": "MgCd(AsO4)F", "space_group": "C2/c", "property": "spin–orbit splittings at the band edges", "method": {"name": "r²SCAN with spin–orbit coupling", "program": "dft", "known_error": "In our tests on 11 semiconductors with no atom heavier than tellurium, r²SCAN's split-off energies were typically 5% under the measured ones (in Carrier and Wei, arXiv:cond-mat/0403409), while its gaps are usually too narrow, and its spin splittings have had only one test against measurement (Sakano et al., arXiv:1205.3005)."}, "notes": ["The bands, and so the gap, were made self-consistent with spin–orbit coupling, with no atom moved.", "The crystal has an inversion, which with time reversal keeps every level twofold, so no band's spins are split.", "The remaining notes are on the crystal's structure and ground state.", "The gap in r²SCAN is typically 20 to 30% too narrow, by our tests."], "structure": {"cell": {"a": 6.608, "b": 8.859, "c": 7.118, "beta": 113.64}, "sites": [["Mg", "4a", 0, 0, 0], ["Cd", "4e", 0, 0.3354, 0.25], ["As", "4e", 0, 0.6786, 0.25], ["O", "8f", 0.1197, 0.2133, 0.6261], ["O", "8f", 0.1777, 0.4399, 0.9243], ["F", "4e", 0, 0.0834, 0.25]], "relaxed_in": "r²SCAN", "starting_structure": "a calculated one from the Open Quantum Materials Database"}, "values": {"r²SCAN_gap_without_the_coupling_eV": 3.32, "r²SCAN_gap_with_the_coupling_eV": 3.32, "valence_top_at": "Γ", "conduction_bottom_at": "Γ", "valence_spin_splitting_meV": 0, "valence_spin_splitting_coefficient_α_eV_Å": 0, "conduction_spin_splitting_meV": 0, "conduction_spin_splitting_coefficient_α_eV_Å": 0}, "ground_state": {"method": "r²SCAN", "program": "dft", "energy_above_hull_meV_per_atom": 0, "magnetic_order": "none"}, "notes_on_the_results": {"notes": ["Without the coupling, neither edge is a threefold level that lies clear of the other bands, so no split-off energy is given."]}, "run_times": {"this_property": ["r²SCAN+SOC single point with band energies (16 atoms, 48 k-points, with a search for the band edges over many further k-points): 12 s on 16 vCPUs (Intel Xeon)."]}}